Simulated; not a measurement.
{"formula": "LiMoO2(PO4)", "space_group": "P2_1/c", "property": "large polarons", "method": {"name": "r²SCAN, by Fröhlich's model and Feynman's solution of it, from the band masses, the Born charges and the vibrations at Γ", "program": "dft", "known_error": "In our tests on six simple semiconductors and halides, the electrons' coupling lay within 20% of the value that follows from measurements in five (listed by Devreese, arXiv:cond-mat/0004497) and was half of it in CuCl (whose measured phonon we took from memory), and holes, edges of d or f bands and compounds of Pb, Bi or Po weren't tested."}, "notes": ["Masses are in electron masses, at the polar phonons' energy from each band edge, and α is the Fröhlich coupling. The model leaves out short-range forces, which can trap a carrier whatever its α.", "Here k is in the reciprocal vectors of the cell that is given.", "The remaining notes are on the crystal's structure and ground state.", "In a wide-gap oxide of Ti, V, Nb, Ta, Mo or W, the gap in r²SCAN is typically 0 to 15% below the measured edge of absorption, by our tests."], "structure": {"cell": {"a": 6.343, "b": 7.617, "c": 9.323, "beta": 94.7}, "sites": [["Li", "4e", 0.0489, 0.1747, 0.4591], ["Mo", "4e", 0.2379, 0.0339, 0.8037], ["P", "4e", 0.253, 0.047, 0.1645], ["O", "4e", 0.0717, 0.5882, 0.6569], ["O", "4e", 0.159, 0.0048, 0.6231], ["O", "4e", 0.2256, 0.1801, 0.2837], ["O", "4e", 0.2279, 0.6695, 0.3738], ["O", "4e", 0.2648, 0.1404, 0.0202], ["O", "4e", 0.4602, 0.5595, 0.7007]], "relaxed_in": "r²SCAN", "starting_structure": "a measured one from the Crystallography Open Database"}, "values": {"electron_frohlich_coupling": null, "electron_polaron_binding_meV": null, "electron_polaron_mass_m_e": null, "hole_frohlich_coupling": 8.16, "hole_polaron_binding_meV": null, "hole_polaron_mass_m_e": null, "mean_longitudinal_polar_phonon_meV": 70}, "ground_state": {"method": "r²SCAN", "program": "dft", "energy_above_hull_meV_per_atom": 0, "magnetic_order": "none"}, "notes_on_the_results": {"notes": ["ε∞ is 3.18 and ε₀ is 9.44, and 1/ε∞ − 1/ε₀, as a mean over directions, is 0.207. The longitudinal polar modes that screen most lie between 33 and 140 meV. One mean stands for them only roughly.", "Electrons, at a point near k = (0.42, 0, −0.48): by our interpolation, one of their bands is flat, or curves the other way, in some direction, so no mass is given, and the model isn't applied.", "Holes, at Γ: the conductivity mass is 8.2, and α uses ⟨√m⟩² = 6.8. Summed over the polar modes, α is 8.16, and with a mean phonon of 68 meV the length √(ħ/2mω) is 2.9 Å. The polaron is bound by 678 meV, and its mass is 370. With the band's anisotropy, the coupling adds to the polaron's mass, to first order, as α = 9.39 would in a round band. By direction and band, the masses run from about 3.1 to 15 or more, so one mass stands for them only roughly. The polaron's binding and mass count as no value, since so strongly coupled a carrier may well trap itself and hop, which a large polaron's model doesn't describe. Many carriers would lie further from the edge than the band was followed, so the conductivity mass and the polaron's mass are rough.", "Each band within 0.12 eV of an edge is calculated out to 0.4 Å⁻¹ from it, and interpolated smoothly between the calculated directions. The conductivity mass is from the carriers' mean squared speed in those bands, by Boltzmann's weights. Their kT is set to two fifths of the phonons' energy, so that a parabolic band's current would be carried at that energy.", "For the coupling and the range of masses, a band is taken as a parabola in each direction, which understates α and the polaron's mass where it flattens further out. Where it doesn't reach the phonons' energy, the parabola is fitted where it comes nearest to that, and is rough. In the coupling, a split-off band counts by its Boltzmann factor at 300 K, or is left out if it's over 0.04 eV away and flat in some direction. A polaron's mass is the conductivity mass times the factor that Feynman's whole solution gives for the ellipsoid that best fits its band."]}, "run_times": {"this_property": ["r²SCAN DFPT Γ-point phonons, permittivity and Born charges with their ground state (36 atoms, 24 k-points, further k-points of its own for the field's response): 3.4 min on 16 vCPUs (Intel Xeon).", "r²SCAN single point with band energies, 2 runs (36 atoms, 24 k-points): 19 s (bands at 105 k-points) and 50 s (bands at 197 k-points) on 16 vCPUs.", "r²SCAN single point with band energies (36 atoms, 24 k-points, bands at 1 k-point): 46 s on 4 vCPUs (Intel Xeon).", "r²SCAN single point with band energies (36 atoms, 24 k-points, bands at 197 k-points): 72 s on 16 vCPUs (Intel Xeon).", "Together these used 94 vCPU-minutes."]}}